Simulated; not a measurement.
{"formula": "AgPdTi2F11", "space_group": "C2/m", "property": "magnetic ordering temperature, exchange couplings and magnons", "method": {"name": "r²SCAN fit to collinear orders' energies, with a classical Monte Carlo", "program": "The DFT code and UppASD 6.0.2", "known_error": "On insulators in our tests, it came within a quarter of the measured ordering temperature for 8 of 17, and was mostly too high."}, "notes": ["The couplings are from the energies of collinear orders, with the relaxed crystal held. 10 runs were made, in cells of up to 30 atoms. The k-meshes have 24 to 30 points.", "They are fitted to E = −Σ J e·e over pairs of unit vectors, so a positive J favours parallel spins. There are 5 couplings, out to 8.9 Å, which take in those of longer bonds. They have as many terms as there are energies, so nothing tests the fit.", "The magnons are from linear spin-wave theory without anisotropy.", "The Curie–Weiss temperature is much rougher than an ordering temperature, and can have the wrong sign where couplings compete.", "A coupling's neighbours are the number of such pairs that an atom of its first site has, on average.", "With the same couplings, quantum spins S would have mean-field and Curie–Weiss temperatures (S + 1)/S times as large as these classical ones.", "The remaining notes are on the crystal's structure and ground state.", "r²SCAN can choose the wrong magnetic order, or give one to a crystal that really has none."], "caution": "Some of these results are doubtful; see the notes after them.", "values": {"neel_temperature_K": null, "mean_field_temperature_K": 24, "curie_weiss_temperature_K": -22, "model_keeps_the_order": true, "magnon_bandwidth_meV": 6.2, "fastest_magnon_speed_km_per_s": 6.2, "slowest_magnon_speed_km_per_s": 0.28, "mean_spins_with_what_they_induce_μB": {"Pd": 2.0}, "chief_couplings": [{"pair": "Pd–Pd", "distance_Å": 5.7, "neighbours": 4, "spins": "half opposed", "J_meV": 0.07}, {"pair": "Pd–Pd", "distance_Å": 6.78, "neighbours": 2, "spins": "opposed", "J_meV": -3.03}, {"pair": "Pd–Pd", "distance_Å": 7.44, "neighbours": 2, "spins": "opposed", "J_meV": -0.01}, {"pair": "Pd–Pd", "distance_Å": 7.59, "neighbours": 4, "spins": "half opposed", "J_meV": 0.0}, {"pair": "Pd–Pd", "distance_Å": 8.88, "neighbours": 2, "spins": "parallel", "J_meV": 0.01}]}, "structure": {"cell": {"a": 9.153, "b": 6.783, "c": 7.443, "beta": 116.29}, "sites": [["Ag", "2a", 0, 0, 0], ["Pd", "2c", 0, 0, 0.5], ["Ti", "4i", 0.493, 0, 0.7641], ["F", "2d", 0, 0.5, 0.5], ["F", "4g", 0, 0.3392, 0], ["F", "4i", 0.2651, 0, 0.6575], ["F", "4i", 0.288, 0, 0.1107], ["F", "8j", 0.0178, 0.2236, 0.3043]], "relaxed_in": "r²SCAN", "starting_structure": "a calculated one from the Open Quantum Materials Database"}, "ground_state": {"method": "r²SCAN", "program": "dft", "energy_above_hull_meV_per_atom": 31, "magnetic_order": "antiferromagnetic"}, "notes_on_the_results": {"notes": ["All of one atom's couplings add up to: Pd +6.09 meV. In such a sum each counts as positive where it favours this order. In the model, parallel spins lie 5.9 meV per spin above this order, with the structure held.", "In the model this order is stable against every small turn, so no spiral, canting or other order lies lower.", "In a classical Monte Carlo (UppASD) it orders at 2.4 K, against 24 K in mean field. Its couplings of over a twentieth of the strongest join the spins only into chains. The Monte Carlo's figure then rests on what little holds the order together, and on the shape of the sample that was simulated, so it isn't given as a value. Whether and where the real crystal orders would also depend on quantum fluctuations and on the anisotropy, which is left out.", "The remaining notes are on the crystal's structure and ground state.", "Without a U, the gap in r²SCAN of a compound with moments on an open d shell can be several times too narrow."]}, "run_times": {"this_property": ["r²SCAN single point, 10 runs (30 atoms, spin-polarised): from 10 s to 21 s (both of those: 24 k-points) on 16 vCPUs (AMD EPYC), summing to 2.6 min.", "UppASD, classical Heisenberg Monte Carlo temperature scan with the model's ground state and spin waves (2 spins and 14 couplings per cell, supercells of some thousands of spins): 24 s on 16 vCPUs (AMD EPYC).", "Together these used 48 vCPU-minutes."]}}